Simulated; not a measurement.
{"formula": "Y3TaO7", "space_group": "C222_1", "property": "a calculation that gave no result", "of": {"calculation": "a search for hops in a learned potential", "settings": {"ion": "Y", "by": "interstitial"}}, "method": {"name": "a search for hops in a learned potential, for the crystal as relaxed in r²SCAN", "program": "UPET 0.3.1, and the DFT code"}, "notes": ["The remaining notes are on the crystal's structure and ground state.", "In a wide-gap oxide of Ti, V, Nb, Ta, Mo or W, the gap in r²SCAN is typically 0 to 15% below the measured edge of absorption, by our tests."], "structure": {"cell": {"a": 7.505, "b": 10.491, "c": 7.432}, "sites": [["Y", "4a", -0.0324, 0, 0], ["Y", "8c", 0.2328, 0.2675, 0.2579], ["Ta", "4a", 0.4982, 0, 0], ["O", "4b", 0, 0.1396, 0.25], ["O", "4b", 0, 0.433, 0.25], ["O", "4b", 0, 0.8712, 0.25], ["O", "8c", 0.1804, 0.3717, 0.5425], ["O", "8c", 0.2046, 0.3772, 0.9755]], "relaxed_in": "r²SCAN", "starting_structure": "a measured one from the Crystallography Open Database"}, "ground_state": {"method": "r²SCAN", "program": "dft", "energy_above_hull_meV_per_atom": 0, "magnetic_order": "none"}, "notes_on_the_results": {"notes": ["No barrier is given for interstitial Y, since the search in the learned potential failed to reach the saddle of a hop that may decide the barrier, and a second search, in PET-OMat, gave no sound path either. So DFT had no sound path to calculate. The search ran in the learned potential PET-MAD, in a supercell of 88 atoms that repeats every 10.6 Å, with the crystal's lattice held. The interstitial and its saddles were then relaxed again in a cell of 176 atoms (12.9 Å), whose energies are given. The potential has no notion of charge. The interstitial can rest in several forms. Form A is at (0.25, 0.01, 0.74), with 7 O at 2.20 to 2.32 Å and 2 Ta at 2.91 to 3.01 Å. Form B, which is 1.55 eV higher, is at (0.53, 0.27, 0.00), with 7 O at 2.14 to 2.45 Å and 1 Ta at 3.05 Å. Form C, which is 2.41 eV higher, is at (0.50, 0.14, 0.22), with 6 O at 2.17 to 2.30 Å and 2 Ta at 2.74 to 2.85 Å. Energies are counted from the interstitial's lowest form. The interstitial's lowest hops are one from form A to form A, in which 2 atoms move together, by 2.86 and 2.39 Å, with its saddle at 1.84 eV (2.30 in the smaller cell); one from form A to form C, in which 2 atoms move together, by 2.40 and 2.39 Å, at 2.41 eV in the smaller cell; another from form A to form A, in which 2 atoms move together, by 2.86 and 2.39 Å, at 2.54 eV; one from form A to form C, of 4.12 Å, at 2.67 eV in the smaller cell; one from form B to form C, in which 2 atoms move together, by 4.16 and 2.44 Å, at 2.84 eV in the smaller cell. A saddle that is given only for the smaller cell couldn't be followed into the larger. Of 57 candidate hops, 7 were followed to a saddle, and 2 of those proved to be several hops in a row. As the potential relaxes them, without DFT, the hops that it followed to a saddle cross the crystal along c at 1.84 eV, which fails a check and may be far off. That figure doesn't count as a value. Halfway along, and roughly relaxed by the potential in the smaller cell, 3 hops whose saddles weren't reached lie at 0.31 eV (though its saddle is probably over 1.35), 0.41 eV (though its saddle is probably over 1.35) and 1.80 eV. The search broke down there, so that is no result. Their bands had their highest images at 11.23 eV, 5.45 eV and 4.58 eV when given up, which is no result either. The search was then repeated with PET-OMat as the potential. As the potential relaxes them, without DFT, the hops that it followed to a saddle cross the crystal along c at 1.66 eV, which fails a check and may be far off. That figure doesn't count as a value. Halfway along, and roughly relaxed by the potential in the smaller cell, one hop whose saddle wasn't reached lies at 1.82 eV. The search broke down there, so that is no result. Its band had its highest image at 6.45 eV when given up, which is no result either. Every barrier, place, length and energy here, but the perfect crystal's, comes from structures that the learned potential relaxed and DFT didn't. Fixed settings of the search for hops, unless a run says otherwise: BFGS relaxes the defect's forms to 0.015 eV/Å or for 150 steps, whichever comes first. A band starts with 5 to 9 images between its ends, and has springs of 1 eV/Å² and the improved tangent. FIRE moves it to 0.3 eV/Å or for 25 steps, and then, with its top image climbing and looser limits for the others, to 0.04 eV/Å or for 80 steps. A band that passes a resting place is split there. A top image that hasn't settled is then moved on its own, by BFGS. A hop is given up if its ends relax to other places, if over 0.12 eV/Å is left on its top image, or if an atom jumps over 2.2 Å between images. In a larger cell BFGS relaxes each form and saddle to 0.01 eV/Å or for 110 steps, with a saddle kept from moving along its band. Any band still running 120 minutes into the search is stopped, and so is any relaxation at 180 minutes. Within one search, any second potential only recalculates the energies, with no atom moved, and its figures aren't given here."]}, "run_times": {"this_calculation": ["The learned potential PET-MAD, relaxations and nudged elastic bands for an interstitial's hops (89 atoms, at least 7 paths, minima and saddles relaxed again with 177 atoms): 2.1 h on 16 vCPUs (Intel Xeon).", "The learned potential PET-OMat, relaxations and nudged elastic bands for an interstitial's hops (89 atoms, at least 2 paths, minima and saddles relaxed again with 177 atoms): 2.0 h on 16 vCPUs (AMD EPYC).", "Together these used 65 vCPU-hours."]}}